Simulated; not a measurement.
{"formula": "HfMnPt2", "space_group": "P4/mmm", "property": "plasma frequency and Fermi velocity", "method": {"name": "r²SCAN", "program": "The DFT code and BoltzTraP2 26.3.1", "known_error": "In our tests on 28 metals, its plasma frequencies missed the measured ones by 13% in the median and were mostly too high, most of all in the magnets Fe and FeSn, at 1.7 and 2.6 times the measured."}, "notes": ["BoltzTraP2 interpolated the bands from 660 irreducible k-points. The sums over the Fermi surface are at 300 K, without spin–orbit coupling. The plasma frequency is Drude's, unscreened. All electrons are taken to have one mean free path λ, which isn't calculated. Correlations that make electrons heavier are left out.", "These are the figures of the magnetic order that is given, and can change much with that order.", "The remaining notes are on the crystal's structure and ground state.", "r²SCAN can give a metal moments that are too large, or that the real one lacks, and can choose the wrong order."], "structure": {"cell": {"a": 3.401, "c": 5.732}, "sites": [["Hf", "1a", 0, 0, 0], ["Mn", "1b", 0, 0, 0.5], ["Pt", "2h", 0.5, 0.5, 0.2561]], "relaxed_in": "r²SCAN", "starting_structure": "a calculated one from the Alexandria database"}, "values": {"plasma_frequency_eV": 5.34, "rms_fermi_velocity_1e5_m_per_s": 6.48, "resistivity_times_mean_free_path_1e-16_ohm_m2": 11.6, "lowest_plasma_frequency_eV": 3.46, "highest_plasma_frequency_eV": 6.07, "resistivity_times_mean_free_path_along_best_axis_1e-16_ohm_m2": 9.1, "resistivity_times_mean_free_path_along_worst_axis_1e-16_ohm_m2": 25.8, "spin_polarisation_of_current_percent": -16}, "ground_state": {"method": "r²SCAN", "program": "dft", "energy_above_hull_meV_per_atom": 67, "magnetic_order": "ferromagnetic"}, "notes_on_the_results": {"notes": ["The plasma frequency is 6.07 eV in the ab plane and 3.46 along c, with a root mean square of 5.34.", "The resistivity times λ is 9.10 × 10⁻¹⁶ Ω m² in the ab plane and 25.8 along c, with a harmonic mean of 11.6.", "The mean plasma frequency is 3.47 eV for the majority spin and 4.07 eV for the minority spin, which add in squares. In these sums the two spins have 0.12 and 0.32 states per eV and atom, with root-mean-square velocities of 8.11 and 5.76 × 10⁵ m/s. With one relaxation time, the current's spin polarisation is 16%, in favour of the minority spin."]}, "run_times": {"this_property": ["r²SCAN single point with band energies, 5 runs (4 atoms, 3,136 k-points, spin-polarised): from 16 s (bands at 660 k-points) to 22 s (bands at 320 k-points) on 16 vCPUs (Intel Xeon), summing to 92 s.", "BoltzTraP2, band interpolation and Boltzmann transport, 3 runs (4 atoms, 7 bands): from 20 s (288 irreducible k-points) to 28 s (660 irreducible k-points) on 4 vCPUs (AMD EPYC), summing to 70 s.", "Together these used 29 vCPU-minutes."]}}